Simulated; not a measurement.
{"fragment": "Mo(N(CH3)2)2", "formula": "MoC4H12N2", "face": "tetragonal MoSi₂(110)", "about": "Part of a network of reactions for the thermal atomic layer deposition of MoSi2 on itself. The slab was cut from the crystal at rev-vdW-DF2's lattice (a = 3.215, c = 7.867 Å), and is 6.8 Å thick, with its lowest 50% of atoms held and Mo and Si outermost. In rev-vdW-DF2 its surface energy is 8% above that of the lowest face that was tried, (112), at chemical potentials midway between those of the film's equilibria with its two neighbouring solids. In rev-vdW-DF2's tests of this slab with Cl, CO and an adatom, a finer k-mesh than the energies' moved an energy of adsorption by up to 0.005 eV (0.2%), a wider cell (where the site was the same) by 0.007 eV (0.3%), and more held layers by 0.04 eV (2.1%), where the percentages are of those energies' mean size. The film is taken to be this form of the crystal, though it may grow in another, or be amorphous.", "method": "Plane-wave PAW DFT. rev-vdW-DF2 made the structures and vibrations, from starts that learned potentials proposed, and r²SCAN+rVV10, optB88-vdW and RPBE are single points on those structures. optB88-vdW is close kin to rev-vdW-DF2, so their agreement shows little, and RPBE has no dispersion, so it binds large fragments too weakly. A star marks what is adsorbed. Each fragment is alone in its cell on a clean face, where a film that grows is crowded and rough. Energies are electronic, with no zero-point energy unless they say so. The slab is Mo28Si56, with its lowest 42 atoms held, in a cell of 1.25 nm² by 25 Å, with a dipole correction. Its k-mesh is 2×2 shifted for structures and 3×3 for energies, which are extrapolated from a Gaussian smearing of 0.2 eV. Each energy had a search for lower electronic states. rev-vdW-DF2's also tested for a magnet, and the other methods have spin only where it found one. Free molecules and solids were relaxed in rev-vdW-DF2 too, in cells and meshes of their own, and each method has one cutoff for them and the slab. Atoms count as bonded within 1.22 times the sum of their covalent radii plus 0.1 Å, and hollows of different stacking aren't told apart. Wavenumbers are with the slab held still, so by the reduced mass the stretch of a bond to one of its atoms is too low, by up to about half where that atom is much the lighter.", "search": "The learned potential PET-MAD relaxed 112 starts, which were made by docking it at random sites. It then tried 96 changes to the lowest. Another learned potential relaxed 144 more starts. DFT relaxed 2 of the proposed structures.", "known_errors": ["Against 9 binding energies of H, O and small molecules on Ru, Rh and Ir, derived from measurements, the mean absolute error was 0.33 eV (29% of the mean size) in rev-vdW-DF2, 0.49 (43%) in r²SCAN+rVV10, 0.33 (29%) in optB88-vdW and 0.29 (25%) in RPBE. In rev-vdW-DF2, all of them were too strong. RPBE's error is mostly that of NH₃ and two alkanes, which it binds too weakly or not at all. In rev-vdW-DF2, 7 differences between them of over 0.2 eV (0.61 on average) were 25% off, and 100% had the right sign. So rev-vdW-DF2 missed our pass mark (0.2 eV and 25%, with differences under 50% off and 85% right in sign). Trends between faces are barely tested. No measured case had a halogen, a precursor or a large ligand, or was on Mo or a compound.", "In all 26 whole reactions that were checked against tabulated enthalpies (of metal halides, carbonyls and RuO₄), all four methods put the way from the gaseous precursor to the film too far uphill, by a mean 1.6 to 1.9 eV a molecule (47% to 57% of the mean size). Their spread doesn't show this error, and how it's shared among the steps is unknown.", "A random 75 early fragments were searched again, about three times as hard and from another seed. In rev-vdW-DF2 that found a state over 0.1 eV lower (3% of a mean formation energy) in 6 of them, by at most 0.8 eV. The larger ones among them had had about 50 to 65 starts on PET-MAD, where later ones have 112."], "formation_energy_eV": {"reaction": "Mo(solid) + 4 CH4(g) + 2 NH3(g) → Mo(N(CH3)2)2* + 5 H2(g)", "rev-vdW-DF2": 2.46, "r²SCAN+rVV10": 2.94, "optB88-vdW": 2.27, "RPBE": 4.82, "range": "2.55 eV, 82% of their mean size (0.67 eV without RPBE)", "signs": "agree"}, "in_rev-vdW-DF2": {"bonded": "Mo to 2 Mo and 2 Si; N to 1 Mo (×2)", "bonds_to_the_slab_Å": {"Mo1–Si(s)": [2.35, 2.35], "Mo1–Mo(s)": [2.91, 2.91], "N6–Mo(s)": [2.23], "N15–Mo(s)": [2.23]}, "own_bonds_Å": {"Mo1–N6": 2.14, "C2–N6": 1.47, "N6–C7": 1.47, "Mo1–N15": 2.14, "C11–N15": 1.47, "N15–C16": 1.47}, "bader_charge_e": -0.58, "bader_charges_e": {"Mo1": 0.47, "C2": 0.29, "N6": -1.1, "C7": 0.29, "C11": 0.29, "N15": -1.1, "C16": 0.29}, "work_function_eV": {"clean": 4.45, "with_it": 3.58}, "d_band_centre_of_the_bonded_atoms_when_clean_eV": -0.11, "largest_move_of_a_slab_atom_Å": 0.16, "wavenumbers_cm-1": "61 70 75 127 132 142 168 174 221 235 241 250 264 268 275 277 303 431 446 504 505 894 905 1002 1003 1052 1055 1097 1099 1113 1115 1186 1187 1374 1374 1397 1398 1412 1412 1425 1426 1429 1430 1439 1441 2856 2857 2860 2862 2901 2901 2905 2905 2985 2986 2987 2989", "poses_and_their_eV_above_it_on_the_structures_mesh": [["Mo to 2 Mo and 2 Si; N to 1 Mo (×2)", 0.0], ["Mo to 2 Mo and 2 Si; N to 1 Mo (×2)", 0.14]], "structure_Å": "Mo1 0.00 0.00 1.87; C2 -0.69 2.72 3.02; H3 -0.52 3.82 3.06; H4 -1.66 2.54 2.55; H5 -0.72 2.35 4.07; N6 0.40 2.06 2.27; C7 1.65 2.27 3.02; H8 1.90 3.35 3.06; H9 2.49 1.74 2.56; H10 1.54 1.92 4.07; C11 0.68 -2.73 3.02; H12 0.72 -2.36 4.06; H13 1.65 -2.56 2.55; H14 0.50 -3.82 3.06; N15 -0.40 -2.06 2.27; C16 -1.65 -2.26 3.02; H17 -2.49 -1.71 2.56; H18 -1.54 -1.91 4.07; H19 -1.92 -3.33 3.06; Si(s) 1.40 -0.27 0.01; Si(s) -1.41 0.27 0.01; Mo(s) -0.43 -2.22 0.04; Mo(s) 0.43 2.22 0.04"}, "run_times": ["a search for a fragment's poses with the learned potential PET-MAD (103 atoms): 1,466 s on 16 vCPUs (Intel Xeon).", "relaxations with a learned potential, and not DFT (103 atoms): 33 s on one shared H100.", "rev-vdW-DF2 relaxation of a slab, 3 runs (84 to 103 atoms): 23 to 149 s each on 16 vCPUs (AMD EPYC).", "rev-vdW-DF2 single point on a slab, with a search for lower electronic states, 3 runs (84 to 103 atoms): 23 to 438 s each on 16 vCPUs (AMD EPYC, Intel Xeon).", "r²SCAN+rVV10 single point on a slab, with a search for lower electronic states, 2 runs (84 to 103 atoms): 89 to 143 s each on 16 vCPUs (AMD EPYC, Intel Xeon).", "optB88-vdW single point on a slab, with a search for lower electronic states, 2 runs (84 to 103 atoms): 34 to 54 s each on 16 vCPUs (AMD EPYC).", "RPBE single point on a slab, with a search for lower electronic states, 2 runs (84 to 103 atoms): 30 to 37 s each on 16 vCPUs (AMD EPYC).", "rev-vdW-DF2 force constants of an adsorbate by finite differences in the DFT code, 4 runs (103 atoms): 420 to 612 s each on 16 vCPUs (AMD EPYC)."]}